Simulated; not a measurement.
{"formula": "CoRh2Pt", "space_group": "P4/mmm", "property": "orbital make-up of the electronic states", "method": {"name": "r²SCAN, with Löwdin's projections of the states", "program": "our DFT code", "known_error": "In our tests on 61 crystals, our DFT code and VASP agreed within 0.05 eV on a centre and 1 point on a share nine times in ten, but another choice of orbitals often changes a share by 10 to 60% of itself, and typically moves a centre by 0.1 eV, or by 0.3 for an early metal's d and 0.7 for a metal's p."}, "notes": ["Our DFT code projects the states on free atoms' orbitals, made orthogonal by Löwdin's method, and our own script averages over energy, so counts and shares are approximate.", "A shell's centre is the mean energy of the middle 80% of its filled states, over all its element's atoms, and its marks are the means around their 10% and 90% points. Its count includes its share of the bonds, so a formally empty shell has one too.", "Energies are from the Fermi level, and states are counted down to −12 eV. A shell may have gaps between its marks, so its centre is a mean and needn't be a level. Weight in a distant band can pull a mark far out, and the centre too.", "Densities of states are of both spins, and are converged to about 5%, except beside narrow peaks and in dips. Those at the Fermi level are averaged over about 0.1 eV, so beside a steep edge they take in its tail.", "The rest of the states lies in shells that aren't named, such as most elements' outer s, or in no orbital, as between the atoms. Most metals' empty p shells aren't projected on, so their neighbours' counts and shares take in part of that weight.", "These states are calculated without spin–orbit coupling, which would split Pt 5d.", "The remaining notes are on the crystal's structure and ground state.", "r²SCAN puts the magnetic metals Cr, Fe and Co too low in energy beside many of their compounds, so one that has been made can seem unstable, most of all where that element is among its competing phases.", "r²SCAN can give a metal moments that are too large, or that the real one lacks, and can choose the wrong order."], "structure": {"cell": {"a": 3.825, "c": 3.738}, "sites": [["Co", "1a", 0, 0, 0], ["Rh", "2e", 0, 0.5, 0.5], ["Pt", "1c", 0.5, 0.5, 0]], "relaxed_in": "r²SCAN", "starting_structure": "a calculated one from the Alexandria database"}, "values": {"filled_shells": {"Co 3d": {"electrons_per_atom": 7.5, "centre_eV": -2.96, "lower_mark_eV": -5.2, "upper_mark_eV": -0.8}, "Rh 4d": {"electrons_per_atom": 8.3, "centre_eV": -2.9, "lower_mark_eV": -5.6, "upper_mark_eV": -0.7}, "Pt 5d": {"electrons_per_atom": 8.9, "centre_eV": -3.86, "lower_mark_eV": -5.9, "upper_mark_eV": -1.1}}, "states_at_the_fermi_level_per_eV_per_atom": 0.81, "mean_states_per_eV_per_atom_in_ranges_from_the_fermi_level": {"−1.5 to 0 eV": 1.35, "−0.3 to 0 eV": 0.85, "0 to 0.3 eV": 0.89, "0 to 1.5 eV": 0.98}, "shares_at_the_fermi_level_percent": {"Rh 4d": 54, "Co 3d": 22, "Pt 5d": 15, "the rest": 9}, "states_at_the_fermi_level_per_eV_per_atom_of_its_element": {"Co 3d": 0.72, "Rh 4d": 0.87, "Pt 5d": 0.49}}, "ground_state": {"method": "r²SCAN", "program": "our DFT code", "energy_above_hull_meV_per_atom": 5, "magnetic_order": "ferromagnetic"}, "notes_on_the_results": {"notes": ["Within 1.5 eV of the Fermi level the density of states, per eV and atom and averaged over about 0.1 eV, is highest (1.80) at −1.10 eV. Within 1.5 eV of the Fermi level it is lowest (0.44) at the upper end of that range."]}, "run_times": {"this_property": ["Our DFT code, r²SCAN single point with density of states (4 atoms, 810 k-points, 5,202-point k-mesh for the density of states, spin-polarised): 63 s on 4 vCPUs (AMD EPYC)."]}}